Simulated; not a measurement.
{"series": "Reductive elimination of H–X from TiHX3, in the gas", "what_changes": "the ligand X", "about": "These values are gathered from the members' own records, and the series may have further members that aren't given here. A pair of members is compared in the methods that have both. The methods disagree on it if two put it in opposite orders, each by more than any stated margin, and it's otherwise too close to tell if one is within that margin. Signs are counted likewise. A percentage is null where the mean size is within the margin. Agreement between methods doesn't show that they're right.", "quantities": [{"quantity": "the reaction's enthalpy at 298 K, in kJ/mol", "methods_and_checks": ["Single points, in Gaussian bases, on PBE0-D3(BJ) structures, with shared vibrational and spin–orbit terms. CCSD(T) is in a triple-zeta basis, with MP2's correction to quadruple zeta. A member may never have been made. The check that follows covers only the members that are marked as within it. On 16 measured enthalpies of reductive elimination (of H2, CH4, SiH4 or a halogen, mostly from groups 13 and 14), ωB97M-V is off by a mean of 11 kJ/mol (3.7%), and passes the marks that were set beforehand."], "members": [{"member": "TiHF3 (X = F)", "ωB97M-V": 277.5, "PBE0-D3(BJ)": 276.0, "r²SCAN-D4": 318.8, "ωB97M(2)": 288.9, "CCSD(T)": 296.0}, {"member": "TiHCl3 (X = Cl)", "note": "ωB97M-V's reaction energy is 35 kJ/mol below CCSD(T)'s 233 (both electronic), so the main value is unsure. Its own record has more doubts.", "ωB97M-V": 196.0, "PBE0-D3(BJ)": 209.7, "r²SCAN-D4": 253.5, "ωB97M(2)": 217.6, "CCSD(T)": 231.4}, {"member": "TiHBr3 (X = Br)", "note": "ωB97M-V's reaction energy is 46 kJ/mol below CCSD(T)'s 231 (both electronic), so the main value is unsure. Its own record has more doubts.", "ωB97M-V": 184.0, "PBE0-D3(BJ)": 204.1, "r²SCAN-D4": 248.2, "ωB97M(2)": 219.9, "CCSD(T)": 229.7}, {"member": "TiHI3 (X = I)", "note": "ωB97M-V's reaction energy is 61 kJ/mol below CCSD(T)'s 217 (both electronic), so the main value is unsure. Its own record has more doubts.", "ωB97M-V": 156.4, "PBE0-D3(BJ)": 185.8, "r²SCAN-D4": 229.4, "ωB97M(2)": 210.1, "CCSD(T)": 217.6}, {"member": "TiH(NMe2)3 (X = NMe2, dimethylamido)", "note": "ωB97M-V's reaction energy is 40 kJ/mol below CCSD(T)'s 267 (both electronic), so the main value is unsure. Its own record has more doubts.", "ωB97M-V": 235.9, "PBE0-D3(BJ)": 230.1, "r²SCAN-D4": 255.2, "ωB97M(2)": 257.2, "CCSD(T)": 275.6}, {"member": "TiH(NEtMe)3 (X = NEtMe, ethylmethylamido)", "note": "ωB97M-V's reaction energy is 40 kJ/mol below CCSD(T)'s 264 (both electronic), so the main value is unsure. Its own record has more doubts.", "ωB97M-V": 231.0, "PBE0-D3(BJ)": 224.9, "r²SCAN-D4": 247.1, "ωB97M(2)": 252.4, "CCSD(T)": 271.2}, {"member": "TiH(NEt2)3 (X = NEt2, diethylamido)", "note": "ωB97M-V's reaction energy is 41 kJ/mol below CCSD(T)'s 268 (both electronic), so the main value is unsure. Its own record has more doubts.", "ωB97M-V": 233.2, "PBE0-D3(BJ)": 227.9, "r²SCAN-D4": 248.7, "ωB97M(2)": 256.3, "CCSD(T)": 274.0}, {"member": "TiH(OMe)3 (X = OMe, methoxo)", "note": "ωB97M-V's reaction energy is 28 kJ/mol below CCSD(T)'s 276 (both electronic), so the main value is unsure. Its own record has more doubts.", "ωB97M-V": 254.7, "PBE0-D3(BJ)": 253.8, "r²SCAN-D4": 290.1, "ωB97M(2)": 267.2, "CCSD(T)": 282.3}, {"member": "TiH(OEt)3 (X = OEt, ethoxo)", "note": "ωB97M-V's reaction energy is 29 kJ/mol below CCSD(T)'s 283 (both electronic), so the main value is unsure. Its own record has more doubts.", "ωB97M-V": 261.1, "PBE0-D3(BJ)": 260.9, "r²SCAN-D4": 296.9, "ωB97M(2)": 274.2, "CCSD(T)": 290.3}, {"member": "TiH(OiPr)3 (X = OiPr, isopropoxo)", "note": "ωB97M-V's reaction energy is 30 kJ/mol below CCSD(T)'s 289 (both electronic), so the main value is unsure. Its own record has more doubts.", "ωB97M-V": 265.7, "PBE0-D3(BJ)": 265.9, "r²SCAN-D4": 300.1, "ωB97M(2)": 279.0, "CCSD(T)": 295.9}, {"member": "TiH(OtBu)3 (X = OtBu, tert-butoxo)", "note": "ωB97M-V's reaction energy is 30 kJ/mol below CCSD(T)'s 294 (both electronic), so the main value is unsure. Its own record has more doubts.", "ωB97M-V": 270.6, "PBE0-D3(BJ)": 270.4, "r²SCAN-D4": 304.0, "ωB97M(2)": 283.7, "CCSD(T)": 300.6}], "agreement": {"margin": 4.0, "all methods": {"on_each_member's_sign": {"agree": 11, "disagree": 0}, "on_each_pair's_order": {"agree": 43, "disagree": 3, "too_close_to_tell": 9}}, "PBE0-D3(BJ) against ωB97M-V": {"on_each_member's_sign": {"agree": 11, "disagree": 0}, "on_each_pair's_order": {"agree": 53, "disagree": 0, "too_close_to_tell": 2}, "mean_difference": 3.95, "mean_absolute_difference_as_percent_of_the_mean_size": 3.3, "mean_absolute_difference_in_changes_between_members_as_percent_of_their_mean_size": 27.5}, "r²SCAN-D4 against ωB97M-V": {"on_each_member's_sign": {"agree": 11, "disagree": 0}, "on_each_pair's_order": {"agree": 46, "disagree": 2, "too_close_to_tell": 7}, "mean_difference": 38.7, "mean_absolute_difference_as_percent_of_the_mean_size": 16.6, "mean_absolute_difference_in_changes_between_members_as_percent_of_their_mean_size": 49.2}, "ωB97M(2) against ωB97M-V": {"on_each_member's_sign": {"agree": 11, "disagree": 0}, "on_each_pair's_order": {"agree": 52, "disagree": 0, "too_close_to_tell": 3}, "mean_difference": 21.9, "mean_absolute_difference_as_percent_of_the_mean_size": 9.4, "mean_absolute_difference_in_changes_between_members_as_percent_of_their_mean_size": 29.0}, "CCSD(T) against ωB97M-V": {"on_each_member's_sign": {"agree": 11, "disagree": 0}, "on_each_pair's_order": {"agree": 50, "disagree": 1, "too_close_to_tell": 4}, "mean_difference": 36.2, "mean_absolute_difference_as_percent_of_the_mean_size": 15.5, "mean_absolute_difference_in_changes_between_members_as_percent_of_their_mean_size": 28.2}}}, {"quantity": "the saddle point's enthalpy over the separate reactants at 298 K, in kJ/mol", "methods_and_checks": ["Single points, in Gaussian bases, on PBE0-D3(BJ) structures, with shared vibrational and spin–orbit terms. CCSD(T) is in a triple-zeta basis, with MP2's correction to quadruple zeta. A member may never have been made. The check that follows covers only the members that are marked as within it. A check on 9 measured activation energies (of β-hydride elimination from alkyls of B, Al and Ga, and of the decay of SiH4, Si2H6 and GeH4) missed its marks, as only 5 gave a saddle in PBE0. With ωB97M-V added for such saddles, 9 of the same cases give one, and ωB97M-V is off by a mean of 10 kJ/mol (6.3%), and most on Si2H6, whose saddle lies under its products. Its changes between like molecules are 83% off, and too few are clear for a verdict."], "members": [{"member": "TiHCl3 (X = Cl)", "note": "The saddle is a singlet, and leads to products of that spin or to their complex. Reaching the triplet product needs a change of spin, and a saddle in that spin may lie lower. ωB97M-V's reaction energy is 35 kJ/mol below CCSD(T)'s 233 (both electronic), so the main value is unsure. In ωB97M-V, the saddle is a mixture of spins (⟨S²⟩ is 0.97, against 0.00 for a pure singlet), and its energy isn't corrected for that. The DFT code warned of the saddle in r²SCAN-D4 (changed spin), so that method's value is less sure.", "ωB97M-V": 199.0, "PBE0-D3(BJ)": 203.6, "r²SCAN-D4": 235.9, "ωB97M(2)": 228.4}, {"member": "TiHBr3 (X = Br)", "note": "The saddle is a singlet, and leads to products of that spin or to their complex. Reaching the triplet product needs a change of spin, and a saddle in that spin may lie lower. ωB97M-V's reaction energy is 46 kJ/mol below CCSD(T)'s 231 (both electronic), so the main value is unsure. In ωB97M-V, the saddle is a mixture of spins (⟨S²⟩ is 1.00, against 0.00 for a pure singlet), and its energy isn't corrected for that. The DFT code warned of the saddle in r²SCAN-D4 (changed spin), so that method's value is less sure. Its own record has more doubts.", "ωB97M-V": 188.1, "PBE0-D3(BJ)": 199.2, "r²SCAN-D4": 235.8, "ωB97M(2)": 229.5}, {"member": "TiHI3 (X = I)", "note": "The saddle is a singlet, and leads to products of that spin or to their complex. Reaching the triplet product needs a change of spin, and a saddle in that spin may lie lower. ωB97M-V's reaction energy is 61 kJ/mol below CCSD(T)'s 217 (both electronic), so the main value is unsure. In ωB97M-V, the saddle is a mixture of spins (⟨S²⟩ is 1.00, against 0.00 for a pure singlet), and its energy isn't corrected for that. The DFT code warned of the saddle in r²SCAN-D4 (changed spin), so that method's value is less sure. Its own record has more doubts.", "ωB97M-V": 159.2, "PBE0-D3(BJ)": 179.0, "r²SCAN-D4": 218.2, "ωB97M(2)": 216.7}, {"member": "TiH(NMe2)3 (X = NMe2, dimethylamido)", "note": "The saddle is a singlet, and leads to products of that spin or to their complex. Reaching the triplet product needs a change of spin, and a saddle in that spin may lie lower. In enthalpy the saddle lies below the separate products, so parting those takes more than this barrier. ωB97M-V's reaction energy is 40 kJ/mol below CCSD(T)'s 267 (both electronic), so the main value is unsure. The DFT code warned of the saddle in ωB97M-V (changed spin), so that method's value is less sure. The DFT code warned of the saddle in ωB97M(2) (changed spin), so that method's value is less sure. The DFT code warned of the saddle in r²SCAN-D4 (changed spin, unstable start), so that method's value is less sure.", "ωB97M-V": 199.5, "PBE0-D3(BJ)": 203.3, "r²SCAN-D4": 215.1, "ωB97M(2)": 209.0, "CCSD(T)": 205.9}, {"member": "TiH(NEtMe)3 (X = NEtMe, ethylmethylamido)", "note": "The saddle is a singlet, and leads to products of that spin or to their complex. Reaching the triplet product needs a change of spin, and a saddle in that spin may lie lower. In enthalpy the saddle lies below the separate products, so parting those takes more than this barrier. ωB97M-V's reaction energy is 40 kJ/mol below CCSD(T)'s 264 (both electronic), so the main value is unsure. The DFT code warned of the saddle in ωB97M-V (changed spin), so that method's value is less sure. The DFT code warned of the saddle in ωB97M(2) (changed spin), so that method's value is less sure. The DFT code warned of the saddle in r²SCAN-D4 (changed spin), so that method's value is less sure.", "ωB97M-V": 197.7, "PBE0-D3(BJ)": 195.0, "r²SCAN-D4": 203.6, "ωB97M(2)": 205.9, "CCSD(T)": 199.8}, {"member": "TiH(NEt2)3 (X = NEt2, diethylamido)", "note": "The saddle is a singlet, and leads to products of that spin or to their complex. Reaching the triplet product needs a change of spin, and a saddle in that spin may lie lower. In enthalpy the saddle lies below the separate products, so parting those takes more than this barrier. ωB97M-V's reaction energy is 41 kJ/mol below CCSD(T)'s 268 (both electronic), so the main value is unsure. The DFT code warned of the saddle in ωB97M-V (changed spin), so that method's value is less sure. The DFT code warned of the saddle in ωB97M(2) (changed spin), so that method's value is less sure. The DFT code warned of the saddle in r²SCAN-D4 (changed spin), so that method's value is less sure.", "ωB97M-V": 202.4, "PBE0-D3(BJ)": 198.6, "r²SCAN-D4": 207.3, "ωB97M(2)": 210.5, "CCSD(T)": 204.0}, {"member": "TiH(OMe)3 (X = OMe, methoxo)", "note": "The saddle is a singlet, and leads to products of that spin or to their complex. Reaching the triplet product needs a change of spin, and a saddle in that spin may lie lower. In enthalpy the saddle lies below the separate products, so parting those takes more than this barrier. ωB97M-V's reaction energy is 28 kJ/mol below CCSD(T)'s 276 (both electronic), so the main value is unsure. The DFT code warned of the saddle in ωB97M-V (changed spin), so that method's value is less sure. The DFT code warned of the saddle in ωB97M(2) (changed spin), so that method's value is less sure. The DFT code warned of the saddle in r²SCAN-D4 (changed spin), so that method's value is less sure.", "ωB97M-V": 230.3, "PBE0-D3(BJ)": 233.8, "r²SCAN-D4": 245.2, "ωB97M(2)": 238.7, "CCSD(T)": 231.6}, {"member": "TiH(OEt)3 (X = OEt, ethoxo)", "note": "The saddle is a singlet, and leads to products of that spin or to their complex. Reaching the triplet product needs a change of spin, and a saddle in that spin may lie lower. In enthalpy the saddle lies below the separate products, so parting those takes more than this barrier. ωB97M-V's reaction energy is 29 kJ/mol below CCSD(T)'s 283 (both electronic), so the main value is unsure. The DFT code warned of the saddle in ωB97M-V (changed spin), so that method's value is less sure. The DFT code warned of the saddle in ωB97M(2) (changed spin), so that method's value is less sure. The DFT code warned of the saddle in r²SCAN-D4 (changed spin), so that method's value is less sure.", "ωB97M-V": 230.0, "PBE0-D3(BJ)": 234.0, "r²SCAN-D4": 246.2, "ωB97M(2)": 238.9, "CCSD(T)": 232.6}, {"member": "TiH(OiPr)3 (X = OiPr, isopropoxo)", "note": "The saddle is a singlet, and leads to products of that spin or to their complex. Reaching the triplet product needs a change of spin, and a saddle in that spin may lie lower. In enthalpy the saddle lies below the separate products, so parting those takes more than this barrier. ωB97M-V's reaction energy is 30 kJ/mol below CCSD(T)'s 289 (both electronic), so the main value is unsure. The DFT code warned of the saddle in ωB97M-V (changed spin), so that method's value is less sure. The DFT code warned of the saddle in ωB97M(2) (changed spin), so that method's value is less sure. The DFT code warned of the saddle in r²SCAN-D4 (changed spin), so that method's value is less sure.", "ωB97M-V": 231.8, "PBE0-D3(BJ)": 236.4, "r²SCAN-D4": 247.2, "ωB97M(2)": 240.6, "CCSD(T)": 235.1}, {"member": "TiH(OtBu)3 (X = OtBu, tert-butoxo)", "note": "The saddle is a singlet, and leads to products of that spin or to their complex. Reaching the triplet product needs a change of spin, and a saddle in that spin may lie lower. In enthalpy the saddle lies below the separate products, so parting those takes more than this barrier. ωB97M-V's reaction energy is 30 kJ/mol below CCSD(T)'s 294 (both electronic), so the main value is unsure. The DFT code warned of the saddle in ωB97M-V (changed spin), so that method's value is less sure. The DFT code warned of the saddle in ωB97M(2) (changed spin), so that method's value is less sure. The DFT code warned of the saddle in r²SCAN-D4 (changed spin), so that method's value is less sure.", "ωB97M-V": 232.2, "PBE0-D3(BJ)": 238.0, "r²SCAN-D4": 248.3, "ωB97M(2)": 241.1, "CCSD(T)": 236.3}], "agreement": {"margin": 4.0, "all methods": {"on_each_member's_sign": {"agree": 10, "disagree": 0}, "on_each_pair's_order": {"agree": 26, "disagree": 6, "too_close_to_tell": 13}}, "PBE0-D3(BJ) against ωB97M-V": {"on_each_member's_sign": {"agree": 10, "disagree": 0}, "on_each_pair's_order": {"agree": 31, "disagree": 1, "too_close_to_tell": 13}, "mean_difference": 5.07, "mean_absolute_difference_as_percent_of_the_mean_size": 3.1, "mean_absolute_difference_in_changes_between_members_as_percent_of_their_mean_size": 26.5}, "r²SCAN-D4 against ωB97M-V": {"on_each_member's_sign": {"agree": 10, "disagree": 0}, "on_each_pair's_order": {"agree": 26, "disagree": 5, "too_close_to_tell": 14}, "mean_difference": 23.3, "mean_absolute_difference_as_percent_of_the_mean_size": 11.2, "mean_absolute_difference_in_changes_between_members_as_percent_of_their_mean_size": 73.0}, "ωB97M(2) against ωB97M-V": {"on_each_member's_sign": {"agree": 10, "disagree": 0}, "on_each_pair's_order": {"agree": 27, "disagree": 6, "too_close_to_tell": 12}, "mean_difference": 18.9, "mean_absolute_difference_as_percent_of_the_mean_size": 9.1, "mean_absolute_difference_in_changes_between_members_as_percent_of_their_mean_size": 64.2}, "CCSD(T) against ωB97M-V": {"on_each_member's_sign": {"agree": 7, "disagree": 0}, "on_each_pair's_order": {"agree": 13, "disagree": 0, "too_close_to_tell": 8}, "mean_difference": 3.06, "mean_absolute_difference_as_percent_of_the_mean_size": 1.4, "mean_absolute_difference_in_changes_between_members_as_percent_of_their_mean_size": 11.0}}}]}